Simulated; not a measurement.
{"film": "amorphous InGaZnO₄ of low density (5.53 g/cm³)", "defect": "an oxygen vacancy", "method": "Plane-wave PAW DFT in VASP 6.6.1, with the potentials In_d, Ga_d_GW, Zn, O and H, at 450 eV, in a periodic amorphous cell of about 72 metal atoms, made self-consistent at the one k-point (¼, ¼, ¼). Each run begins with a rough one in PBEsol, which in a charged cell gives a BRMIX warning, as it starts from neutral atoms. Every run is a single point at a structure that r²SCAN relaxed in our DFT code, in a cell that a learned potential had quenched. A defect's structure is a minimum from a search about one site. It needn't be the lowest there, nor its charge the stable one. The cell has one defect for about 100 O, and a uniform background cancels any charge. Its O are matched to the perfect film's by the least movement, which also names any vacant site, and a distance from the defect is from the nearest of that site and its H. r²SCAN and LAK are meta-GGAs, and HSE06 is a screened hybrid. A hyperfine coupling, as ESR or ENDOR sees it, is between the cell's one unpaired electron and a nucleus, with the atoms at rest, scalar relativity and no spin–orbit coupling. It has an isotropic (Fermi contact) part and a dipolar one, and its principal values include both. The core's polarisation is included for O, and left out for the metals. The nuclear g-factors are 5.586 for ¹H, −0.758 for ¹⁷O, 1.231 for ¹¹⁵In, 1.344 for ⁶⁹Ga and 0.350 for ⁶⁷Zn, from PySCF's table. An atom's spin is that within its own sphere, so the atoms' spins add up to less than one, and H's small sphere holds only about 37% of a neutral H atom's. The spread is the share of the atoms over which the spin lies, by the participation ratio of their spins' sizes. The pattern's standard deviation is that in field of all the ESR lines together, resolved splittings included, from the couplings of all the cell's In, Ga and H, taken as those isotopes, over all directions, at a g of 2 and in a much greater field. It isn't one line's width, and where one nucleus gives most of it, ESR may see separate lines. In, Ga and Zn count as bonded to O within 2.65, 2.35 and 2.5 Å, and to H within 2.45, 2.2 and 2.25, and H to O within 1.3.", "film's_making": "The film is modelled by 8 cubic, periodic and stoichiometric cells of 168 atoms, with no surface and no hydrogen of their own. A learned potential cooled each from a melt, at 10 K/ps from 1,900 to 700 K, in a swollen box that it then released, which left it less dense, with wider voids. r²SCAN relaxed the cells to zero pressure, though a cube keeps a shear stress of about 1 GPa, and aged them: it put a vacancy (neutral, and +2) or a proton at each O, or a hydride beside each metal atom, relaxed, undid that and relaxed again, and kept any form that was over 0.04 eV lower with no O–O or metal–metal bond. A wider search can still find lower ones. A sputtered or ALD film isn't made so, and its structure may differ.", "known_errors": "Such a form is almost never the stable one, and many sites have none. Of about 2,100, 99% lay over the mean of the two neighbouring charges in HSE06, and a neutral H atom by 1.7 to 3.2 eV. In eight small radicals in r²SCAN, each element's largest principal values were on average within 3% of those of PySCF with all electrons. In another, whose spin lies in a p orbital of O, r²SCAN's isotropic part there was 50% too large, and HSE06's 4%. At a Zn with spin in its d shell, the core's term that is left out can exceed the isotropic coupling. In six defects' cells in r²SCAN, four k-points moved the largest isotropic coupling by at most 3%, though in three the gap closed, so a larger cell, which wasn't tried, might not hold the electron so. LAK's and HSE06's values are at r²SCAN's structure, and would differ at their own. No second code has repeated a film.", "lab_check": "Against the largest principal values at ten nuclei, of interstitial Zn in ZnSe, H in CaF₂, muonium in MgO and the radicals ZnH, GaO and InO, HSE06's median miss was 5%, with eight within 30%, which passes our bars of 15% and three quarters. r²SCAN's was 5%, and LAK's 6%. But the only Ga and In among them, in GaO and InO, were 46 and 68% too small in HSE06, 30 and 44% in r²SCAN, and 10 and 12% in LAK. We found no measured coupling of a vacancy, or in a film.", "series": "Hyperfine couplings: oxygen vacancies in amorphous InGaZnO₄ of low density (5.53 g/cm³)", "cell": {"name": "cell 7, site 147", "atoms_with_no_defect": "In24 Ga24 Zn24 O96", "side_Å": 13.14, "film's_density_g/cm³": 5.53}, "charge": "+1", "metals_about_the_vacant_site_in_the_perfect_film": "GaZn2", "atoms_within_4_Å_of_the_defect_or_described_below,_by_their_numbers_in_this_cell,_xyz_in_Å": "the vacant site: 0.00 0.00 0.00; Ga 24: -1.18 0.59 0.99; Zn 68: -0.98 -1.38 -0.93; O 121: 0.04 1.72 1.70; O 94: 1.93 1.75 -0.56; Ga 39: 0.86 2.82 0.45; O 114: 0.33 -1.78 2.39; O 125: -2.60 1.58 0.17; O 100: -2.03 -0.26 2.34; O 112: -0.24 -3.10 -0.07; Zn 64: 3.09 0.56 0.30; O 72: -2.99 -1.51 -0.57; O 79: -0.50 3.34 -0.63; O 159: 3.19 -1.22 -0.56; O 123: -0.86 -2.22 -2.68; O 89: 0.71 0.11 -3.59; Ga 44: 0.77 -3.35 1.45; Ga 27: 1.73 -0.94 3.19; O 118: 3.12 -0.43 2.06; In 3: -0.37 -4.23 -1.92; Ga 30: -3.67 0.13 3.06", "electrons": "one more than O²⁻, OH⁻, H⁻ and H₂ need", "spin's_spread": {"r²SCAN": 0.041, "LAK": 0.043, "HSE06": 0.036}, "atom_with_the_most_spin_in_its_sphere": {"r²SCAN": "Ga 24", "LAK": "Ga 24", "HSE06": "Ga 24"}, "nuclei,_which_are_any_H_and_the_atoms_with_the_most_spin_or_contact_density": [{"nucleus": "⁶⁹Ga of atom 24", "neighbours": "O at 1.80, 1.81 and 1.91 Å; nearest metal Zn at 2.76 Å", "from_the_defect_Å": 1.65, "in_the_perfect_film": "O at 1.80, 1.82, 1.84 and 1.93 Å; nearest metal Ga at 2.98 Å", "moved_from_there_Å": 0.29, "spin_in_s,_p_and_d": {"r²SCAN": "0.067 0.092 0.011", "LAK": "0.067 0.089 0.010", "HSE06": "0.073 0.099 0.013"}, "isotropic_coupling_MHz": {"r²SCAN": 1260, "LAK": 1271, "HSE06": 1354}, "principal_values_MHz": {"r²SCAN": [1196, 1198, 1384], "LAK": [1205, 1207, 1402], "HSE06": [1287, 1289, 1487]}}, {"nucleus": "⁶⁷Zn of atom 68", "neighbours": "O at 1.94, 2.04 and 2.06 Å; nearest metal Ga at 2.76 Å", "from_the_defect_Å": 1.94, "in_the_perfect_film": "O at 1.87, 1.92, 2.09 and 2.15 Å; nearest metal In at 3.03 Å", "moved_from_there_Å": 0.2, "spin_in_s,_p_and_d": {"r²SCAN": "0.073 0.057 0.002", "LAK": "0.074 0.059 0.000", "HSE06": "0.075 0.058 0.003"}, "isotropic_coupling_MHz": {"r²SCAN": 331, "LAK": 321, "HSE06": 329}, "principal_values_MHz": {"r²SCAN": [320, 322, 351], "LAK": [310, 311, 342], "HSE06": [318, 320, 350]}}, {"nucleus": "¹⁷O of atom 72", "neighbours_(and_how_many_O_each_metal_has)": "Zn at 1.98 Å (4 O), Zn at 2.04 Å (3 O), In at 2.13 Å (4 O), In at 2.28 Å (5 O)", "from_the_defect_Å": 3.39, "in_the_perfect_film": "Zn at 1.96 Å (4 O), Zn at 2.09 Å (4 O), In at 2.11 Å (5 O), In at 2.30 Å (5 O)", "moved_from_there_Å": 0.14, "spin_in_s,_p_and_d": {"r²SCAN": "0.006 0.052 0.000", "LAK": "0.006 0.053 0.000", "HSE06": "0.006 0.048 0.000"}, "isotropic_coupling_MHz": {"r²SCAN": -51.3, "LAK": -52.6, "HSE06": -51.2}, "principal_values_MHz": {"r²SCAN": [-41.1, -41.3, -71.4], "LAK": [-43.0, -43.1, -71.8], "HSE06": [-41.4, -41.7, -70.5]}}, {"nucleus": "¹⁷O of atom 125", "neighbours_(and_how_many_O_each_metal_has)": "Ga at 1.89 Å (4 O), Ga at 1.91 Å (3 O), In at 2.12 Å (5 O)", "from_the_defect_Å": 3.04, "in_the_perfect_film": "Ga at 1.87 Å (4 O), Ga at 1.93 Å (4 O), In at 2.11 Å (5 O)", "moved_from_there_Å": 0.09, "spin_in_s,_p_and_d": {"r²SCAN": "0.005 0.048 0.000", "LAK": "0.005 0.051 0.000", "HSE06": "0.005 0.046 0.000"}, "isotropic_coupling_MHz": {"r²SCAN": -40.7, "LAK": -42.9, "HSE06": -41.3}, "principal_values_MHz": {"r²SCAN": [-30.7, -31.1, -60.4], "LAK": [-33.2, -33.3, -62.2], "HSE06": [-31.5, -31.8, -60.5]}}, {"nucleus": "⁶⁹Ga of atom 30", "neighbours": "O at 1.83, 1.83, 1.84 and 1.85 Å; nearest metal In at 3.04 Å", "from_the_defect_Å": 4.77, "in_the_perfect_film": "O at 1.82, 1.83, 1.84 and 1.85 Å; nearest metal In at 3.03 Å", "moved_from_there_Å": 0.11, "spin_in_s,_p_and_d": {"r²SCAN": "0.001 0.001 0.001", "LAK": "0.001 0.001 0.001", "HSE06": "0.001 0.001 0.001"}, "isotropic_coupling_MHz": {"r²SCAN": 24.3, "LAK": 22.2, "HSE06": 22.7}, "principal_values_MHz": {"r²SCAN": [22.7, 22.8, 27.5], "LAK": [20.5, 20.6, 25.5], "HSE06": [21.0, 21.2, 25.9]}}, {"nucleus": "¹¹⁵In of atom 3", "neighbours": "O at 2.17, 2.17, 2.20, 2.22, 2.29 and 2.31 Å; nearest metal Zn at 3.04 Å", "from_the_defect_Å": 4.66, "in_the_perfect_film": "O at 2.14, 2.20, 2.20, 2.24, 2.27 and 2.32 Å; nearest metal Zn at 3.03 Å", "moved_from_there_Å": 0.08, "spin_in_s,_p_and_d": {"r²SCAN": "0.001 0.000 0.000", "LAK": "0.001 0.000 0.000", "HSE06": "0.001 0.000 0.000"}, "isotropic_coupling_MHz": {"r²SCAN": 40.6, "LAK": 30.7, "HSE06": 34.8}, "principal_values_MHz": {"r²SCAN": [39.9, 40.3, 41.6], "LAK": [30.0, 30.5, 31.6], "HSE06": [34.1, 34.5, 35.8]}}], "ESR_pattern's_standard_deviation_mT": {"whole": {"r²SCAN": 50.7, "LAK": 51.0, "HSE06": 54.4}, "without_the_nucleus_that_adds_most": {"r²SCAN": 4.9, "LAK": 3.7, "HSE06": 4.2}}, "run_times": ["r²SCAN single point with spin, and hyperfine couplings, in VASP (167 atoms): 1,435 s on 16 vCPUs (Intel Xeon).", "LAK single point with spin, and hyperfine couplings, in VASP (167 atoms): 2,183 s on 16 vCPUs (AMD EPYC).", "HSE06 single point with spin, and hyperfine couplings, in VASP (167 atoms): 4,761 s on 32 vCPUs (Intel Xeon)."]}